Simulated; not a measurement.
{"formula": "Ta3SiN", "space_group": "Cmcm", "property": "plasma frequency and Fermi velocity", "method": {"name": "r²SCAN", "program": "The DFT code and BoltzTraP2 26.3.1", "known_error": "In our tests on 28 metals, its plasma frequencies missed the measured ones by 13% in the median and were mostly too high, most of all in the magnets Fe and FeSn, at 1.7 and 2.6 times the measured."}, "notes": ["BoltzTraP2 interpolated the bands from 1680 irreducible k-points. The sums over the Fermi surface are at 300 K, without spin–orbit coupling. The plasma frequency is Drude's, unscreened. All electrons are taken to have one mean free path λ, which isn't calculated. Correlations that make electrons heavier are left out."], "structure": {"cell": {"a": 3.314, "b": 10.337, "c": 8.103}, "sites": [["Ta", "4c", 0, 0.0583, 0.25], ["Ta", "8f", 0, 0.3612, 0.051], ["Si", "4c", 0, 0.7467, 0.25], ["N", "4a", 0, 0, 0]], "relaxed_in": "r²SCAN", "starting_structure": "a calculated one from the Alexandria database"}, "values": {"plasma_frequency_eV": 3.83, "rms_fermi_velocity_1e5_m_per_s": 4.95, "resistivity_times_mean_free_path_1e-16_ohm_m2": 17.8, "lowest_plasma_frequency_eV": 2.56, "highest_plasma_frequency_eV": 5.14, "resistivity_times_mean_free_path_along_best_axis_1e-16_ohm_m2": 10.8, "resistivity_times_mean_free_path_along_worst_axis_1e-16_ohm_m2": 36.3}, "ground_state": {"method": "r²SCAN", "program": "dft", "energy_above_hull_meV_per_atom": 84, "magnetic_order": "none"}, "notes_on_the_results": {"notes": ["The plasma frequency is 5.14 eV along c, 3.30 along a and 2.56 along b, with a root mean square of 3.83. On their own k-mesh, these sums have 0.32 states per eV and atom at the Fermi level.", "The resistivity times λ is 10.8 × 10⁻¹⁶ Ω m² along c, 20.7 along a and 36.3 along b, with a harmonic mean of 17.8."]}, "run_times": {"this_property": ["r²SCAN single point with band energies, 7 runs (10 atoms, 324 k-points): from 12 s (bands at 114 k-points) to 31 s (bands at 1,680 k-points) on 16 vCPUs (AMD EPYC), summing to 1.9 min.", "BoltzTraP2, band interpolation and Boltzmann transport, 4 runs (10 atoms, 7 bands): from 4 s (114 irreducible k-points) to 13 s (1,680 irreducible k-points) on 4 vCPUs (AMD EPYC), summing to 30 s.", "Together these used 32 vCPU-minutes."]}}